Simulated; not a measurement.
{"film": "amorphous Ga₂O₃", "defect": "one added H", "method": "Plane-wave PAW DFT in VASP 6.6.1, with the potentials In_d, Ga_d_GW, Zn, O and H, at 450 eV, in a periodic amorphous cell of about 72 metal atoms, made self-consistent at the one k-point (¼, ¼, ¼). Each run begins with a rough one in PBEsol, which in a charged cell gives a BRMIX warning, as it starts from neutral atoms. Every run is a single point at a structure that r²SCAN relaxed in our DFT code, in a cell that a learned potential had quenched. A defect's structure is a minimum from a search about one site. It needn't be the lowest there, nor its charge the stable one. The cell has one defect for about 100 O, and a uniform background cancels any charge. Its O are matched to the perfect film's by the least movement, which also names any vacant site, and a distance from the defect is from the nearest of that site and its H. r²SCAN and LAK are meta-GGAs, and HSE06 is a screened hybrid. A shift is a core electron's binding energy, as XPS sees it, less its element's mean in the perfect cell. An initial-state shift has no hole, and is that of the depth of r²SCAN's 1s level, for the metals too. A shift with the hole comes from the cost in total energy of taking an electron from one atom's O 1s, In 3d, Ga 2p or Zn 2p shell and out of the cell, while the valence electrons relax, without spin, and the atoms and the other core electrons are held. That cost less the 1s level's depth is set against its mean over eight O, or two atoms of that metal, drawn at random from the perfect cell, and the difference is added to the initial-state shift. A defect's cell is aligned with the perfect one on the levels of the half of the atoms that lie furthest from the defect. The atoms described are any hydroxyl's O, the nearest metal to any H on metal and, where electrons are trapped, the nearby metal or pair of metals whose spheres gain most s electrons in r²SCAN. Beside an H, those must also match the metals that hold the electrons in our DFT code. If that leaves no O or no metal, the most changed one is added, which is that within 4 Å whose 1s level the defect moves most, up or down. In, Ga and Zn count as bonded to O within 2.65, 2.35 and 2.5 Å, and to H within 2.45, 2.2 and 2.25, and H to O within 1.3.", "film's_making": "The film is modelled by 8 cubic, periodic and stoichiometric cells of 180 atoms, with no surface and no hydrogen of their own. A learned potential cooled each from a melt, at 10 K/ps from 1,900 to 700 K, at no pressure. r²SCAN relaxed the cells to zero pressure, though a cube keeps a shear stress of about 1 GPa, and aged them: it put a vacancy (neutral, and +2) or a proton at each O, or a hydride beside each metal atom, relaxed, undid that and relaxed again, and kept any form that was over 0.04 eV lower with no O–O or metal–metal bond. A wider search can still find lower ones. A sputtered or ALD film isn't made so, and its structure may differ.", "known_errors": "An initial-state shift can have the wrong sign beside a defect: in our first 450 or so defects, r²SCAN's hole added 0.4 to 1.0 eV at a hydroxyl, and took 0.3 to 1.0 eV from a metal with trapped electrons, 0.2 ± 0.1 from a hydride's metal and 0.1 ± 0.2 from an O beside a vacancy. Beside a charged defect that was alone, with no free carriers, the shifts would be roughly 0.2 eV higher for each positive charge and lower for each negative one, which can be 100% of them, and that isn't added. The few drawn atoms leave the zero of the shifts with a hole unsure by about 0.04 eV, or 8% of a shift of 0.5 eV. In five defects' cells, a cutoff of 600 eV or four k-points moved r²SCAN's shifts by at most 0.01 eV, or 2% of their mean size. Between gases, such shifts were within about 5% of those of PySCF with all electrons, though each metal had only two or three gases. No larger cell was tried, and no second code has repeated a film.", "lab_check": "Against hydroxyls' measured O 1s shifts in eight crystalline hydroxides and oxyhydroxides, r²SCAN's were 14% (0.16 eV) off on average, mostly too small, which passes our bar of 25%. LAK's and HSE06's were 12% off. In amorphous InGaZnO₄, ZnGa₂O₄ and ZnAl₂O₄, seven separations of O 1s from a metal's line, less the same in that metal's own oxide, were 92% (0.23 eV) off in r²SCAN, which misses that bar, though the sources themselves scatter by 0.1 to 0.3 eV. The shifts of metal–metal bonds in GaSe and InSe had the right sign and were 33% too small, but are too few for a test. No shift at a vacancy or a hydride was checked.", "series": "XPS shifts: added H atoms in amorphous Ga₂O₃", "cell": {"name": "cell 7, site 179", "atoms_with_no_defect": "Ga72 O108", "side_Å": 12.8, "film's_density_g/cm³": 5.26}, "charge": "−1", "hydrogen_is": "a hydroxyl", "atoms_within_4_Å_of_the_defect_or_described_below,_by_their_numbers_in_this_cell,_xyz_in_Å": "H 180: 0.00 0.00 0.00; O 72: -0.84 -0.16 -0.49; O 117: 1.46 -0.05 0.73; Ga 39: -1.16 -2.07 -0.20; Ga 0: -2.53 0.42 0.39; Ga 40: 2.46 0.67 -0.68; Ga 59: 0.59 0.82 2.47; Ga 14: 2.02 -1.84 0.51; O 112: 0.38 -2.71 0.71; O 85: 1.73 -0.03 -2.25; O 95: -0.65 -0.68 2.68; O 179: -1.87 1.80 1.49; O 133: -2.59 -1.43 0.83; O 77: -0.33 -2.28 -2.04; Ga 54: -1.18 2.24 -1.98; O 90: 0.75 2.57 1.80; O 110: -0.21 3.15 -0.67; O 114: -2.73 1.45 -1.26; Ga 15: 0.66 1.22 -3.17; Ga 17: 1.42 -1.85 -2.64; Ga 48: -0.83 3.29 1.08; O 142: 2.68 2.49 -0.43; O 147: 2.40 -2.55 -1.20; Ga 11: -1.54 -1.53 -3.25; O 150: -3.08 -1.26 -2.16; O 139: 3.93 -0.38 -0.41; O 101: 1.68 -0.22 3.59", "about_this_form": ["Its H is bonded as at charge +1, and metals nearby trap the two further electrons. Except in Ga-rich films with no In, such forms nearly always lie over their site's form at +1 in HSE06, even with the Fermi level at the conduction edge.", "The film doesn't go back once this defect is undone, so its changes include a lasting rearrangement."], "atoms": [{"line": "O 1s of atom 72", "is": "a hydroxyl's O", "neighbours_(and_how_many_O_each_metal_has)": "Ga at 1.96 Å (5 O), Ga at 1.99 Å (5 O); H at 0.988 Å", "from_the_defect_Å": 0.99, "in_the_perfect_film": "Ga at 1.80 Å (4 O), Ga at 1.85 Å (5 O), Ga at 2.06 Å (6 O)", "moved_from_there_Å": 2.44, "initial-state_shift_in_r²SCAN_eV": -0.3, "of_which_the_change_from_the_perfect_film_eV": 0.02, "shift_with_the_hole_eV": {"r²SCAN": 0.11, "LAK": 0.23, "HSE06": 0.08}}, {"line": "Ga 2p of atom 54", "is": "a metal with a share of the trapped electrons", "neighbours": "O at 1.87, 1.89 and 1.89 Å; nearest metal Ga at 2.41 Å", "from_the_defect_Å": 3.21, "in_the_perfect_film": "O at 1.80, 1.82, 1.82 and 1.83 Å; nearest metal Ga at 3.04 Å", "moved_from_there_Å": 0.44, "s_electrons_gained_in_r²SCAN": 0.09, "initial-state_shift_in_r²SCAN_eV": -0.36, "of_which_the_change_from_the_perfect_film_eV": -0.05, "shift_with_the_hole_eV": {"r²SCAN": -0.72, "LAK": -0.78, "HSE06": -0.77}}, {"line": "Ga 2p of atom 15", "is": "a metal with a share of the trapped electrons", "neighbours": "O at 1.88, 1.90, 2.06 and 2.08 Å; nearest metal Ga at 2.41 Å", "from_the_defect_Å": 3.46, "in_the_perfect_film": "O at 1.82, 1.85, 1.85, 1.92 and 2.21 Å; nearest metal Ga at 2.82 Å", "moved_from_there_Å": 0.42, "s_electrons_gained_in_r²SCAN": 0.09, "initial-state_shift_in_r²SCAN_eV": -0.34, "of_which_the_change_from_the_perfect_film_eV": 0.14, "shift_with_the_hole_eV": {"r²SCAN": -0.69, "LAK": -0.72, "HSE06": -0.75}}], "other_atoms_within_4_Å": {"columns": "the atom (and its neighbours), its distance from the defect in Å, its initial-state shift in r²SCAN, and the change in that from the perfect film, in eV", "rows": ["O 117 (Ga3) 1.63 0.10 0.22", "Ga 39 (5 O, was 4 O) 2.38 -0.28 -0.03", "Ga 0 (5 O, was 4 O) 2.59 -0.36 -0.31", "Ga 40 (4 O) 2.64 0.00 -0.04", "Ga 59 (5 O) 2.67 0.01 0.14", "Ga 14 (4 O, was 5 O) 2.78 0.30 0.23", "O 112 (Ga3) 2.83 -0.03 0.18", "O 85 (Ga3) 2.84 0.30 0.20", "O 95 (Ga3) 2.85 -0.93 0.02", "O 179 (Ga3) 2.99 -0.06 -0.25", "O 133 (Ga3) 3.08 -0.83 -0.63", "O 77 (Ga3) 3.08 0.12 0.32", "O 90 (Ga3) 3.23 -0.73 -0.06", "O 110 (Ga3) 3.23 -0.31 -0.40", "O 114 (Ga3) 3.34 0.15 -0.34", "Ga 17 (4 O) 3.52 0.20 0.29", "Ga 48 (4 O) 3.56 -0.12 -0.12", "O 142 (Ga3) 3.69 0.38 -0.12", "O 147 (Ga3) 3.70 0.19 0.39", "Ga 11 (4 O, was 6 O) 3.90 0.45 0.35", "O 150 (Ga3) 3.97 0.95 0.45", "O 139 (Ga2, was Ga3) 3.97 -0.47 -0.28", "O 101 (Ga3) 3.97 -0.42 0.18"]}, "initial-state_shifts_in_r²SCAN_of_the_cell's_107_O_other_than_a_hydroxyl's": {"mean_change_from_the_perfect_film_of_the_15_within_4_Å_eV": -0.01, "greatest_eV": {"here": 0.95, "at_the_same_sites_in_the_perfect_film": 0.9}, "number_over_+0.8_eV": {"here": 2, "at_the_same_sites_in_the_perfect_film": 2}}, "rough_addition_to_the_shifts_beside_the_defect_if_it_were_alone,_with_no_background_or_free_carriers,_as_a_point_charge_in_the_film's_calculated_static_permittivity_eV": -0.24, "mean_seconds_for_one_hole_on_16_vCPUs,_with_the_last_two_starting_from_r²SCAN's_orbitals": {"the start in PBEsol": 252, "r²SCAN": 286, "LAK": 283, "HSE06": 2156}, "run_times": ["r²SCAN ground state, with core levels and field gradients, in VASP, 2 runs (180 to 181 atoms): 731 to 1,113 s each on 16 vCPUs (AMD EPYC).", "single points with a core hole in r²SCAN, then LAK, then HSE06, in VASP, 3 runs (181 atoms): 2,908 to 3,050 s each on 16 vCPUs (Intel Xeon).", "LAK ground state, with core levels and field gradients, in VASP (181 atoms): 648 s on 16 vCPUs (Intel Xeon).", "HSE06 ground state, with core levels and field gradients, in VASP (181 atoms): 2,923 s on 16 vCPUs (Intel Xeon)."]}